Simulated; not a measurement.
{"fragment": "SiIOCH3", "formula": "SiCH3OI", "face": "NbSi₂(10-12)", "about": "Part of a network of reactions for the thermal atomic layer deposition of NbSi2 on itself. The slab was cut from the crystal at rev-vdW-DF2's lattice (a = 4.810, c = 6.607 Å), and is 7.6 Å thick, with its lowest 52% of atoms held and Si outermost. In rev-vdW-DF2 it had the lowest surface energy, by only 1 to 3%, of 24 endings of 6 low-index faces that aren't polar, each in its smallest cell, at chemical potentials midway between those of the film's equilibria with its two neighbouring solids. In rev-vdW-DF2's tests of this slab with Cl, CO and an adatom, a finer k-mesh than the energies' moved an energy of adsorption by up to 0.006 eV (0.5%), a wider cell (where the site was the same) by 0.01 eV (1.0%), and more held layers by 0.03 eV (2.5%), where the percentages are of those energies' mean size.", "method": "Plane-wave PAW DFT. rev-vdW-DF2 made the structures and vibrations, from starts that learned potentials proposed, and r²SCAN+rVV10, optB88-vdW and RPBE are single points on those structures. optB88-vdW is close kin to rev-vdW-DF2, so their agreement shows little, and RPBE has no dispersion, so it binds large fragments too weakly. A star marks what is adsorbed. Each fragment is alone in its cell on a clean face, where a film that grows is crowded and rough. Energies are electronic, with no zero-point energy unless they say so. The slab is Nb27Si60, with its lowest 45 atoms held, in a cell of 1.53 nm² by 25 Å, with a dipole correction. Its k-mesh is 2×2 shifted for structures and 3×3 shifted for energies, which are extrapolated from a Gaussian smearing of 0.2 eV. Each energy had a search for lower electronic states. rev-vdW-DF2's also tested for a magnet, and the other methods have spin only where it found one. Free molecules and solids were relaxed in rev-vdW-DF2 too, in cells and meshes of their own, and each method has one cutoff for them and the slab. Atoms count as bonded within 1.22 times the sum of their covalent radii plus 0.1 Å, and hollows of different stacking aren't told apart. Wavenumbers are with the slab held still, so by the reduced mass the stretch of a bond to one of its atoms is too low, by up to about half where that atom is much the lighter.", "search": "The learned potential PET-MAD relaxed 112 starts, which were made by docking it at random sites. It then tried 64 changes to the lowest. Another learned potential relaxed 144 more starts. DFT relaxed 5 of the proposed structures.", "known_errors": ["Against 9 binding energies of H, O and small molecules on Ru, Rh and Ir, derived from measurements, the mean absolute error was 0.33 eV (29% of the mean size) in rev-vdW-DF2, 0.49 (43%) in r²SCAN+rVV10, 0.33 (29%) in optB88-vdW and 0.29 (25%) in RPBE. In rev-vdW-DF2, all of them were too strong. RPBE's error is mostly that of NH₃ and two alkanes, which it binds too weakly or not at all. In rev-vdW-DF2, 7 differences between them of over 0.2 eV (0.61 on average) were 25% off, and 100% had the right sign. So rev-vdW-DF2 missed our pass mark (0.2 eV and 25%, with differences under 50% off and 85% right in sign). Trends between faces are barely tested. No measured case had a halogen, a precursor or a large ligand, or was on Mo or a compound.", "A random 75 early fragments were searched again, about three times as hard and from another seed. In rev-vdW-DF2 that found a state over 0.1 eV lower (3% of a mean formation energy) in 6 of them, by at most 0.8 eV. The larger ones among them had had about 50 to 65 starts on PET-MAD, where later ones have 112."], "first_starts_that_became_something_else_on_PET-MAD": {"SiOCH3* + I*": 33, "CH3O* + I* + Si*": 3, "CH3O* + SiI*": 3}, "formation_energy_eV": {"reaction": "CH4(g) + H2O(g) + SiH4(g) + HI(g) → SiIOCH3* + 4 H2(g)", "rev-vdW-DF2": -1.35, "r²SCAN+rVV10": -1.23, "optB88-vdW": -1.38, "RPBE": 0.08, "range": "1.46 eV, 145% of their mean size (0.15 eV without RPBE)", "signs": "differ, but only by RPBE's"}, "in_rev-vdW-DF2": {"bonded": "O to 1 Nb; Si to 2 Nb and 2 Si", "bonds_to_the_slab_Å": {"O5–Nb(s)": [2.37], "Si6–Nb(s)": [2.57, 2.64], "Si6–Si(s)": [2.77, 2.83]}, "own_bonds_Å": {"C1–H2": 1.1, "C1–H3": 1.1, "C1–H4": 1.1, "C1–O5": 1.44, "O5–Si6": 1.74, "Si6–I7": 2.51}, "bader_charge_e": -0.4, "bader_charges_e": {"C1": 0.45, "H2": 0.03, "H3": 0.02, "H4": 0.03, "O5": -1.35, "Si6": 0.87, "I7": -0.45}, "work_function_eV": {"clean": 4.98, "with_it": 4.72}, "d_band_centre_of_the_bonded_atoms_when_clean_eV": 0.6, "largest_move_of_a_slab_atom_Å": 1.08, "wavenumbers_cm-1": "27 37 84 102 124 168 185 205 239 309 411 559 983 1123 1135 1407 1423 1427 2917 2999 3021", "poses_and_their_eV_above_it_on_the_structures_mesh": [["O to 1 Nb; Si to 2 Nb and 2 Si", 0.0], ["Si to 1 Nb and 1 Si; I to 1 Nb", 0.07], ["O to 1 Nb; Si to 2 Nb and 1 Si", 0.12]], "structure_Å": "C1 0.00 0.00 2.23; H2 -0.73 0.06 3.05; H3 0.87 0.64 2.45; H4 0.34 -1.04 2.09; O5 -0.65 0.41 1.01; Si6 -1.30 1.97 0.59; I7 -1.56 3.13 2.79; Nb(s) 0.29 0.75 -1.14; Nb(s) -2.82 1.90 -1.48; Si(s) -1.95 4.41 -0.70; Si(s) 1.00 3.21 -0.36"}, "doubts": ["Some of these results are doubtful; see the notes after them."], "notes_on_the_results": {"doubts": ["It moves an atom of the slab by 1.08 Å, so it doesn't simply lie on the face as that was cut.", "In DFT 2 of its 5 starts didn't stay whole, and the lowest of those became SiOCH3* + I*, so this minimum may be a high and short-lived one, whose energy is no guide to how strongly the face binds it."]}, "run_times": ["a search for a fragment's poses with the learned potential PET-MAD (94 atoms): 604 s on 16 vCPUs (AMD EPYC).", "relaxations with a learned potential, and not DFT (94 atoms): 18 s on one shared H100.", "rev-vdW-DF2 relaxation of a slab, 6 runs (87 to 94 atoms): 33 to 378 s each on 16 vCPUs (AMD EPYC, Intel Xeon).", "rev-vdW-DF2 single point on a slab, with a search for lower electronic states, 4 runs (87 to 94 atoms): 16 to 269 s each on 16 vCPUs (AMD EPYC).", "r²SCAN+rVV10 single point on a slab, with a search for lower electronic states, 2 runs (87 to 94 atoms): 89 to 586 s each on 16 vCPUs (AMD EPYC, Intel Xeon).", "optB88-vdW single point on a slab, with a search for lower electronic states, 2 runs (87 to 94 atoms): 48 to 105 s each on 16 vCPUs (AMD EPYC, Intel Xeon).", "RPBE single point on a slab, with a search for lower electronic states, 2 runs (87 to 94 atoms): 24 to 70 s each on 16 vCPUs (AMD EPYC, Intel Xeon).", "rev-vdW-DF2 force constants of an adsorbate by finite differences in the DFT code, 2 runs (94 atoms): 1,047 to 1,063 s each on 16 vCPUs (Intel Xeon)."]}